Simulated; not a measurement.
{"material": "Cr on ZnTe(001)", "family": "semiconductors under one contact", "design": {"semiconductor": "ZnTe", "face": "(001)", "contact": "Cr"}, "name": "Cr on ZnTe(001)", "semiconductor": "ZnTe", "semiconductor_face": "(001)", "contact": "Cr", "contact_structure": "bcc", "contact_space_group": "Im-3m", "spin": "none, so any magnetic order is left out", "terminating_element": null, "segregated_element": null, "method": "Periodic cells of alternating semiconductor and contact, each with two interfaces and its own orientation of the contact, which takes the strain. The learned potential PET-MAD chose each cell's endings and arrangement. Our DFT code then relaxed all but the semiconductor's middle in r²SCAN (PAW, 480 eV). A barrier joins r²SCAN's Fermi level to the bulk's HSE06 band edges through the electrostatic potential in that middle, with spin–orbit coupling in the valence edge. It and the interface energy are means of the cell's two interfaces. The interface energy is against the bulk semiconductor and the strained contact, whose strain energy is the learned potential's, at the chemical potentials given, and against the pure element for any added atoms. A relaxation has settled once its forces are under 0.12 eV/Å and the next step promises under 0.03 eV, or once they are under 0.35 eV/Å and two steps have gained under 0.03 eV.", "check_against_measurements": {"summary": "The calculated electron barriers were compared with 84 published values, for cleanly laid metals and a few silicides on 16 semiconductors, and their difference between two semiconductors under one contact was 0.42 eV off (root mean square), or 0.38 eV without two partly finished cases. Diamond, SiC, GaN and ZnO were then set aside, as their barriers had been 0.6 to 1.2 eV off in separate checks of changing the contact, and on the other eleven it was 0.30 eV off, against 0.58 eV for predicting none, with barriers that were 0.16 eV too low on average, and nearly 0.4 eV on ZnS, ZnTe and CdTe. The difference between two contacts on one III–V crystal was worse than predicting none, and so was that between two nitrides or other such compounds on Si or Ge. On Ge, counting a later comparison, six of the seven contacts that were calculated under 0.35 eV measure 0.49 to 0.60. The ordered alloys, InAs, GaSb, AlSb, AlP, BP, BAs, BeTe, CdSe, the polar faces of CdS, compound contacts on any of these but Si and Ge, hole barriers, interface energies and the effect of changing the face are unchecked.", "properties": {"electron barrier": {"bar": "missed, with an error in a change of 0.42 eV, against a bar of 0.40 and 1.50 for predicting no change, once two partly finished cases are counted", "least_change_taken_as_resolved": "0.45 eV"}}, "failed": {"a barrier's change between two contacts on one III–V crystal": "an error in a change of 0.22 eV, against a bar of 0.40 and 0.17 for predicting no change", "a barrier's change between two nitrides or other such compounds on Si or Ge": "an error in a change of 0.36 eV, against a bar of 0.40 and 0.26 for predicting no change"}}, "notes": ["every interface is clean and at 0 K; the search lets the outer 3 to 4 Å of each crystal mix, which for a reactive metal can take up most or all of the contact, as that may be only 11 Å thick", "the search is short and can miss the lowest arrangement, and the barriers have no image lowering or band bending", "the k-mesh is shifted to leave out the zone's centre, so states at a band's very edge aren't sampled; a negative barrier means that the Fermi level lies in the band, and its size is rough", "VASP supplied the band edges' small steps from the k-mesh to the true extrema, and the spin–orbit shift"], "caution": "Some of these results are doubtful; see the notes after them.", "electron_barrier_eV": 1.47, "hole_barrier_eV": 0.49, "hse06_band_gap_eV": 1.96, "interface_energy_J_per_m2": 2.08, "values_are": "means over the cells", "cells_without_a_result": 0, "barrier_standard_error_eV": 0.1, "barrier_standard_error_is": "from the 0.14 eV by which such a contact's cells usually scatter", "chemical_potentials_against_the_elements_eV": {"Zn": -0.57, "Te": -0.57, "Cr": 0.0}, "cells": [{"contact_face": "(100)", "contact_strains_percent": [1.9, 1.9], "area_angstrom2": 74.8, "formula": "Cr84Te37Zn32", "electron_barrier_eV": 1.46, "hole_barrier_eV": 0.5, "interface_energy_J_per_m2": 2.06, "rough_electron_barriers_at_the_semiconductors_upper_and_lower_faces_from_the_field_in_its_middle_eV": [1.6, 1.32], "k_mesh": [4, 4, 1], "largest_force_eV_per_angstrom": 0.153, "relaxation_settled": true, "thickest_mixed_layer_angstrom": 0.0, "contact_atoms": 84, "contact_atoms_over_3.6_angstrom_from_the_semiconductors": 50, "structure_from_the_learned_potential": {"lattice_angstrom": [[8.647, 0.0, 0.0], [0.0, 8.647, 0.0], [-3.779, 1.838, 39.812]], "species": ["Cr", "Cr", "Cr", "Cr", "Cr", "Cr", "Cr", "Cr", "Cr", "Cr", "Cr", "Cr", "Cr", "Cr", "Cr", "Cr", "Cr", "Cr", "Cr", "Cr", "Cr", "Cr", "Cr", "Cr", "Cr", "Cr", "Cr", "Cr", "Zn", "Zn", "Te", "Te", "Te", "Te", "Te", "Zn", "Zn", "Te", "Te", "Te", "Te", "Zn", "Zn", "Zn", "Zn", "Te", "Te", "Te", "Te", "Zn", "Zn", "Zn", "Zn", "Te", "Te", "Te", "Te", "Zn", "Zn", "Zn", "Zn", "Te", "Te", "Te", "Te", "Zn", "Zn", "Zn", "Zn", "Te", "Te", "Te", "Te", "Zn", "Zn", "Zn", "Zn", "Te", "Te", "Te", "Te", "Zn", "Zn", "Zn", "Zn", "Te", "Te", "Te", "Te", "Zn", "Zn", "Te", "Te", "Te", "Te", "Zn", "Zn", "Cr", "Cr", "Cr", "Cr", "Cr", "Cr", "Cr", "Cr", "Cr", "Cr", "Cr", "Cr", "Cr", "Cr", "Cr", "Cr", "Cr", "Cr", "Cr", "Cr", "Cr", "Cr", "Cr", "Cr", "Cr", "Cr", "Cr", "Cr", "Cr", "Cr", "Cr", "Cr", "Cr", "Cr", "Cr", "Cr", "Cr", "Cr", "Cr", "Cr", "Cr", "Cr", "Cr", "Cr", "Cr", "Cr", "Cr", "Cr", "Cr", "Cr", "Cr", "Cr", "Cr", "Cr", "Cr", "Cr"], "cartesian_positions_angstrom": [[7.59, 3.751, -18.002], [1.836, 3.736, -17.996], [7.6, 0.86, -17.989], [1.841, 0.845, -17.98], [4.724, 6.642, -17.959], [4.717, 0.86, -17.942], [7.611, 6.644, -17.922], [1.855, 6.632, -17.911], [4.708, 3.753, -17.91], [6.156, 5.194, -16.586], [0.396, 2.307, -16.563], [6.145, 2.319, -16.554], [3.277, 2.305, -16.541], [0.408, 5.19, -16.535], [0.421, 8.066, -16.51], [6.189, 8.089, -16.498], [3.302, 8.059, -16.49], [3.272, 5.165, -16.487], [1.808, 0.854, -15.284], [7.55, 3.78, -15.29], [1.728, 3.691, -15.257], [7.634, 0.931, -15.236], [4.819, 6.566, -15.218], [4.764, 1.065, -15.127], [7.665, 6.582, -15.072], [1.802, 6.45, -15.048], [4.605, 3.779, -14.988], [6.284, 5.218, -13.901], [3.399, 8.112, -13.77], [6.098, 8.03, -13.653], [0.421, 8.271, -13.394], [2.959, 2.279, -13.39], [6.391, 2.396, -13.375], [0.302, 4.886, -13.334], [3.78, 5.561, -12.988], [2.338, 2.196, -10.623], [6.487, 2.244, -10.571], [6.49, 8.444, -10.101], [2.232, 8.416, -10.03], [6.463, 4.645, -9.937], [2.113, 4.551, -9.848], [0.03, 8.613, -8.497], [4.359, 8.628, -8.44], [4.311, 4.356, -8.37], [8.6, 4.329, -8.346], [4.33, 6.511, -6.844], [4.336, 2.152, -6.898], [-0.004, 6.513, -6.858], [-0.011, 2.118, -6.908], [6.486, 2.162, -5.35], [6.486, 6.486, -5.35], [2.162, 2.162, -5.35], [2.162, 6.486, -5.35], [6.486, 4.324, -3.822], [6.486, 8.647, -3.822], [2.162, 4.324, -3.822], [2.162, 8.647, -3.822], [0.0, 0.0, -2.293], [0.0, 4.324, -2.293], [4.324, 0.0, -2.293], [4.324, 4.324, -2.293], [0.0, 2.162, -0.764], [0.0, 6.486, -0.764], [4.324, 2.162, -0.764], [4.324, 6.486, -0.764], [2.162, 6.486, 0.764], [2.162, 2.162, 0.764], [6.486, 6.486, 0.764], [6.486, 2.162, 0.764], [2.162, 8.647, 2.293], [2.162, 4.324, 2.293], [6.486, 8.647, 2.293], [6.486, 4.324, 2.293], [4.324, 4.324, 3.822], [4.324, 0.0, 3.822], [8.647, 4.324, 3.822], [8.647, 0.0, 3.822], [4.324, 6.486, 5.35], [4.324, 2.162, 5.35], [8.647, 6.486, 5.35], [8.647, 2.162, 5.35], [6.471, 2.193, 6.83], [6.482, 6.444, 6.811], [2.182, 2.173, 6.947], [2.172, 6.464, 6.957], [6.18, 8.625, 8.258], [6.703, 4.333, 8.322], [2.347, 8.64, 8.614], [2.054, 4.308, 8.608], [8.531, 0.201, 8.98], [4.459, 4.268, 9.547], [4.851, 1.855, 11.184], [5.34, 6.983, 11.586], [8.243, 0.95, 11.645], [8.055, 4.374, 11.707], [2.443, 4.239, 11.696], [2.349, 7.038, 11.929], [5.211, 4.342, 12.143], [2.364, 1.229, 12.131], [6.65, 2.588, 13.272], [0.929, 2.653, 13.305], [3.888, 8.557, 13.336], [3.899, 5.543, 13.388], [3.763, 2.721, 13.416], [6.768, 8.356, 13.457], [0.925, 5.627, 13.49], [1.025, 8.478, 13.499], [6.647, 5.616, 13.511], [5.285, 1.256, 14.727], [8.142, 4.138, 14.716], [2.364, 4.148, 14.739], [2.397, 7.049, 14.76], [8.155, 1.256, 14.761], [8.165, 7.04, 14.777], [5.27, 7.039, 14.79], [5.252, 4.12, 14.811], [2.399, 1.274, 14.826], [6.708, 2.7, 16.151], [0.939, 2.701, 16.156], [3.834, 8.473, 16.181], [3.818, 5.592, 16.195], [3.824, 2.706, 16.2], [6.711, 5.573, 16.211], [0.962, 8.461, 16.227], [6.72, 8.467, 16.23], [0.947, 5.58, 16.232], [2.388, 1.264, 17.623], [2.39, 7.024, 17.606], [2.377, 4.149, 17.592], [8.15, 1.26, 17.607], [8.155, 7.022, 17.612], [8.149, 4.139, 17.59], [5.275, 1.259, 17.592], [5.272, 7.029, 17.615], [5.267, 4.14, 17.607], [0.941, 2.703, 19.018], [0.947, 8.47, 19.038], [0.941, 5.584, 19.046], [6.711, 2.699, 19.01], [6.711, 8.467, 19.045], [6.708, 5.582, 19.017], [3.826, 2.702, 19.012], [3.831, 8.469, 19.034], [3.824, 5.588, 19.016], [8.145, 4.14, 20.44], [8.156, 1.257, 20.465], [8.148, 7.028, 20.464], [5.263, 4.14, 20.437], [5.273, 1.257, 20.449], [5.27, 7.025, 20.45], [2.38, 4.145, 20.437], [2.387, 1.267, 20.465], [2.382, 7.032, 20.439]]}, "structure_relaxed_in_r2scan": {"lattice_angstrom": [[8.647, 0.0, 0.0], [0.0, 8.647, 0.0], [-3.766, 1.765, 39.703]], "species": ["Cr", "Cr", "Cr", "Cr", "Cr", "Cr", "Cr", "Cr", "Cr", "Cr", "Cr", "Cr", "Cr", "Cr", "Cr", "Cr", "Cr", "Cr", "Cr", "Cr", "Cr", "Cr", "Cr", "Cr", "Cr", "Cr", "Cr", "Cr", "Zn", "Zn", "Te", "Te", "Te", "Te", "Te", "Zn", "Zn", "Te", "Te", "Te", "Te", "Zn", "Zn", "Zn", "Zn", "Te", "Te", "Te", "Te", "Zn", "Zn", "Zn", "Zn", "Te", "Te", "Te", "Te", "Zn", "Zn", "Zn", "Zn", "Te", "Te", "Te", "Te", "Zn", "Zn", "Zn", "Zn", "Te", "Te", "Te", "Te", "Zn", "Zn", "Zn", "Zn", "Te", "Te", "Te", "Te", "Zn", "Zn", "Zn", "Zn", "Te", "Te", "Te", "Te", "Zn", "Zn", "Te", "Te", "Te", "Te", "Zn", "Zn", "Cr", "Cr", "Cr", "Cr", "Cr", "Cr", "Cr", "Cr", "Cr", "Cr", "Cr", "Cr", "Cr", "Cr", "Cr", "Cr", "Cr", "Cr", "Cr", "Cr", "Cr", "Cr", "Cr", "Cr", "Cr", "Cr", "Cr", "Cr", "Cr", "Cr", "Cr", "Cr", "Cr", "Cr", "Cr", "Cr", "Cr", "Cr", "Cr", "Cr", "Cr", "Cr", "Cr", "Cr", "Cr", "Cr", "Cr", "Cr", "Cr", "Cr", "Cr", "Cr", "Cr", "Cr", "Cr", "Cr"], "cartesian_positions_angstrom": [[7.631, 3.875, -17.947], [1.872, 3.873, -17.926], [7.636, 0.986, -17.96], [1.867, 0.984, -17.935], [4.75, 6.755, -17.923], [4.739, 0.979, -17.93], [7.632, 6.75, -17.912], [1.87, 6.76, -17.9], [4.751, 3.874, -17.903], [6.191, 5.314, -16.572], [0.445, 2.407, -16.512], [6.174, 2.428, -16.513], [3.313, 2.435, -16.466], [0.432, 5.313, -16.466], [0.436, 8.176, -16.462], [6.208, 8.219, -16.475], [3.3, 8.211, -16.477], [3.298, 5.298, -16.442], [1.848, 0.977, -15.258], [7.578, 3.908, -15.248], [1.901, 3.917, -15.165], [7.637, 0.995, -15.266], [4.825, 6.707, -15.214], [4.817, 1.102, -15.15], [7.642, 6.714, -15.102], [1.779, 6.691, -15.085], [4.74, 3.811, -15.091], [6.263, 5.261, -13.893], [3.445, 8.214, -13.739], [6.1, 8.059, -13.571], [0.402, 8.414, -13.413], [3.035, 2.284, -13.38], [6.452, 2.423, -13.395], [0.272, 5.073, -13.335], [3.59, 5.484, -13.29], [2.345, 2.188, -10.517], [6.458, 2.221, -10.585], [6.483, 8.414, -10.125], [2.244, 8.388, -10.054], [6.447, 4.628, -9.962], [2.118, 4.573, -9.875], [0.024, 8.604, -8.514], [4.363, 8.613, -8.444], [4.31, 4.348, -8.373], [8.597, 4.328, -8.365], [4.33, 6.504, -6.847], [4.335, 2.142, -6.906], [-0.006, 6.51, -6.87], [-0.012, 2.116, -6.924], [6.486, 2.162, -5.35], [6.486, 6.486, -5.35], [2.162, 2.162, -5.35], [2.162, 6.486, -5.35], [6.486, 4.324, -3.822], [6.486, 8.647, -3.822], [2.162, 4.324, -3.822], [2.162, 8.647, -3.822], [0.0, 0.0, -2.293], [0.0, 4.324, -2.293], [4.324, 0.0, -2.293], [4.324, 4.324, -2.293], [0.0, 2.162, -0.764], [0.0, 6.486, -0.764], [4.324, 2.162, -0.764], [4.324, 6.486, -0.764], [2.162, 6.486, 0.764], [2.162, 2.162, 0.764], [6.486, 6.486, 0.764], [6.486, 2.162, 0.764], [2.162, 8.647, 2.293], [2.162, 4.324, 2.293], [6.486, 8.647, 2.293], [6.486, 4.324, 2.293], [4.324, 4.324, 3.822], [4.324, 0.0, 3.822], [8.647, 4.324, 3.822], [8.647, 0.0, 3.822], [4.324, 6.486, 5.35], [4.324, 2.162, 5.35], [8.647, 6.486, 5.35], [8.647, 2.162, 5.35], [6.468, 2.195, 6.851], [6.476, 6.424, 6.834], [2.189, 2.182, 6.949], [2.181, 6.448, 6.951], [6.182, 8.618, 8.281], [6.668, 4.322, 8.373], [2.373, 8.639, 8.584], [2.056, 4.315, 8.588], [8.56, 0.163, 8.915], [4.419, 4.29, 9.632], [4.896, 1.824, 11.313], [5.358, 6.989, 11.631], [8.327, 1.013, 11.64], [8.184, 4.46, 11.72], [2.491, 4.322, 11.751], [2.359, 7.086, 11.929], [5.244, 4.306, 12.194], [2.378, 1.297, 12.129], [6.773, 2.685, 13.345], [0.997, 2.719, 13.348], [3.902, 8.573, 13.396], [3.91, 5.603, 13.463], [3.792, 2.812, 13.436], [6.757, 8.456, 13.482], [0.951, 5.702, 13.544], [1.081, 8.568, 13.51], [6.691, 5.628, 13.519], [5.317, 1.302, 14.741], [8.167, 4.196, 14.741], [2.4, 4.219, 14.771], [2.429, 7.104, 14.791], [8.192, 1.309, 14.753], [8.191, 7.094, 14.803], [5.305, 7.088, 14.79], [5.298, 4.193, 14.848], [2.427, 1.322, 14.84], [6.75, 2.759, 16.167], [0.978, 2.751, 16.176], [3.872, 8.529, 16.203], [3.865, 5.641, 16.211], [3.86, 2.764, 16.175], [6.748, 5.628, 16.206], [0.991, 8.516, 16.213], [6.748, 8.522, 16.218], [0.979, 5.634, 16.234], [2.422, 1.323, 17.617], [2.422, 7.083, 17.582], [2.415, 4.2, 17.58], [8.185, 1.317, 17.582], [8.186, 7.08, 17.605], [8.18, 4.198, 17.576], [5.306, 1.315, 17.572], [5.308, 7.078, 17.594], [5.302, 4.192, 17.614], [0.984, 2.755, 18.983], [0.98, 8.525, 18.991], [0.982, 5.64, 19.013], [6.752, 2.752, 18.984], [6.75, 8.521, 19.005], [6.749, 5.638, 18.986], [3.869, 2.753, 18.973], [3.869, 8.518, 18.998], [3.867, 5.635, 18.988], [8.185, 4.19, 20.41], [8.191, 1.311, 20.41], [8.188, 7.083, 20.429], [5.309, 4.195, 20.406], [5.314, 1.315, 20.406], [5.308, 7.08, 20.419], [2.42, 4.2, 20.396], [2.424, 1.314, 20.419], [2.421, 7.081, 20.373]]}}, {"contact_face": "(310)", "contact_strains_percent": [1.9, -3.4], "area_angstrom2": 37.4, "formula": "Cr43Te20Zn15", "electron_barrier_eV": 1.47, "hole_barrier_eV": 0.49, "interface_energy_J_per_m2": 2.1, "rough_electron_barriers_at_the_semiconductors_upper_and_lower_faces_from_the_field_in_its_middle_eV": [1.39, 1.55], "k_mesh": [4, 4, 1], "largest_force_eV_per_angstrom": 0.051, "relaxation_settled": true, "thickest_mixed_layer_angstrom": 0.0, "contact_atoms": 43, "contact_atoms_over_3.6_angstrom_from_the_semiconductors": 26, "structure_from_the_learned_potential": {"lattice_angstrom": [[4.324, 4.324, 0.0], [-4.324, 4.324, 0.0], [-2.183, -0.694, 39.823]], "species": ["Cr", "Cr", "Cr", "Cr", "Cr", "Cr", "Cr", "Cr", "Cr", "Cr", "Cr", "Cr", "Cr", "Te", "Te", "Zn", "Te", "Te", "Zn", "Zn", "Te", "Te", "Zn", "Zn", "Te", "Te", "Zn", "Zn", "Te", "Te", "Zn", "Zn", "Te", "Te", "Zn", "Zn", "Te", "Te", "Zn", "Zn", "Te", "Te", "Zn", "Zn", "Te", "Te", "Te", "Te", "Cr", "Cr", "Cr", "Cr", "Cr", "Cr", "Cr", "Cr", "Cr", "Cr", "Cr", "Cr", "Cr", "Cr", "Cr", "Cr", "Cr", "Cr", "Cr", "Cr", "Cr", "Cr", "Cr", "Cr", "Cr", "Cr", "Cr", "Cr", "Cr", "Cr"], "cartesian_positions_angstrom": [[2.171, 3.228, -16.628], [-0.709, 3.227, -16.606], [0.73, 7.551, -16.602], [-0.696, 5.84, -15.707], [0.717, 1.519, -15.706], [2.173, 5.849, -15.704], [3.568, 4.104, -14.823], [0.775, 4.108, -14.821], [-2.154, 4.117, -14.796], [2.177, 2.303, -13.987], [-0.808, 2.448, -13.9], [0.827, 6.769, -13.893], [2.165, 5.026, -13.074], [0.52, 0.567, -12.657], [-0.507, 4.883, -12.653], [-2.159, 2.5, -11.304], [2.169, 4.301, -10.192], [-2.159, 4.484, -9.676], [0.117, 4.312, -8.426], [4.216, 4.312, -8.418], [0.002, 2.161, -6.878], [-0.001, 6.482, -6.878], [2.162, 6.486, -5.35], [2.162, 2.162, -5.35], [-2.162, 4.324, -3.822], [2.162, 4.324, -3.822], [4.324, 4.324, -2.293], [0.0, 4.324, -2.293], [0.0, 2.162, -0.764], [0.0, 6.486, -0.764], [2.162, 6.486, 0.764], [2.162, 2.162, 0.764], [-2.162, 4.324, 2.293], [2.162, 4.324, 2.293], [4.324, 4.324, 3.822], [0.0, 4.324, 3.822], [0.0, 2.162, 5.35], [0.0, 6.486, 5.35], [2.172, 6.483, 6.879], [2.152, 2.158, 6.878], [-2.117, 4.321, 8.406], [2.11, 4.321, 8.405], [-0.005, 8.592, 9.82], [-0.004, 4.343, 10.071], [0.003, 2.005, 11.34], [-0.005, 6.674, 11.603], [1.739, 4.234, 13.069], [-1.744, 4.228, 13.07], [-0.006, 2.335, 14.11], [1.322, 6.632, 14.178], [-1.332, 6.634, 14.177], [-0.005, 4.933, 15.052], [-2.966, 5.074, 15.118], [2.955, 5.072, 15.121], [-0.006, 7.569, 15.893], [-1.476, 3.293, 15.942], [1.463, 3.292, 15.941], [-0.007, 1.587, 16.87], [1.44, 5.9, 16.875], [-1.454, 5.9, 16.875], [-2.892, 4.183, 17.778], [-0.008, 4.19, 17.76], [2.875, 4.183, 17.779], [-1.449, 2.47, 18.673], [1.432, 2.47, 18.673], [-0.009, 6.795, 18.662], [-0.01, 0.748, 19.585], [-1.452, 5.072, 19.586], [1.433, 5.072, 19.586], [-2.892, 3.356, 20.49], [-0.01, 3.362, 20.481], [2.872, 3.355, 20.491], [-1.45, 1.638, 21.394], [1.429, 1.638, 21.394], [-0.01, 5.966, 21.399], [-0.012, 8.567, 22.299], [-1.452, 4.247, 22.3], [1.429, 4.247, 22.3]]}, "structure_relaxed_in_r2scan": {"lattice_angstrom": [[4.324, 4.324, 0.0], [-4.324, 4.324, 0.0], [-2.174, -0.769, 39.806]], "species": ["Cr", "Cr", "Cr", "Cr", "Cr", "Cr", "Cr", "Cr", "Cr", "Cr", "Cr", "Cr", "Cr", "Te", "Te", "Zn", "Te", "Te", "Zn", "Zn", "Te", "Te", "Zn", "Zn", "Te", "Te", "Zn", "Zn", "Te", "Te", "Zn", "Zn", "Te", "Te", "Zn", "Zn", "Te", "Te", "Zn", "Zn", "Te", "Te", "Zn", "Zn", "Te", "Te", "Te", "Te", "Cr", "Cr", "Cr", "Cr", "Cr", "Cr", "Cr", "Cr", "Cr", "Cr", "Cr", "Cr", "Cr", "Cr", "Cr", "Cr", "Cr", "Cr", "Cr", "Cr", "Cr", "Cr", "Cr", "Cr", "Cr", "Cr", "Cr", "Cr", "Cr", "Cr"], "cartesian_positions_angstrom": [[2.167, 3.307, -16.614], [-0.708, 3.301, -16.611], [0.718, 7.625, -16.61], [-0.718, 5.905, -15.687], [0.728, 1.581, -15.687], [2.167, 5.927, -15.712], [3.554, 4.168, -14.858], [0.779, 4.169, -14.858], [-2.157, 4.174, -14.776], [2.169, 2.332, -13.949], [-0.811, 2.473, -13.901], [0.821, 6.796, -13.9], [2.166, 5.087, -13.06], [0.507, 0.594, -12.669], [-0.498, 4.917, -12.668], [-2.16, 2.449, -11.234], [2.165, 4.217, -10.186], [-2.16, 4.451, -9.66], [0.118, 4.293, -8.411], [4.21, 4.293, -8.409], [-0.0, 2.141, -6.871], [0.002, 6.464, -6.871], [2.162, 6.486, -5.35], [2.162, 2.162, -5.35], [-2.162, 4.324, -3.822], [2.162, 4.324, -3.822], [4.324, 4.324, -2.293], [0.0, 4.324, -2.293], [0.0, 2.162, -0.764], [0.0, 6.486, -0.764], [2.162, 6.486, 0.764], [2.162, 2.162, 0.764], [-2.162, 4.324, 2.293], [2.162, 4.324, 2.293], [4.324, 4.324, 3.822], [0.0, 4.324, 3.822], [0.0, 2.162, 5.35], [0.0, 6.486, 5.35], [2.173, 6.494, 6.871], [2.151, 2.171, 6.871], [-2.118, 4.336, 8.4], [2.114, 4.336, 8.4], [-0.002, 8.594, 9.804], [-0.003, 4.343, 10.053], [-0.007, 2.019, 11.336], [-0.006, 6.697, 11.628], [1.752, 4.251, 13.052], [-1.764, 4.25, 13.051], [-0.007, 2.354, 14.13], [1.343, 6.646, 14.195], [-1.357, 6.646, 14.195], [-0.007, 4.941, 15.036], [-2.956, 5.039, 15.134], [2.943, 5.039, 15.134], [-0.007, 7.565, 15.964], [-1.46, 3.259, 15.948], [1.446, 3.258, 15.948], [-0.007, 1.559, 16.893], [1.447, 5.879, 16.887], [-1.461, 5.879, 16.887], [-2.895, 4.153, 17.791], [-0.007, 4.161, 17.762], [2.881, 4.153, 17.791], [-1.452, 2.453, 18.668], [1.438, 2.454, 18.668], [-0.007, 6.766, 18.681], [-0.007, 0.731, 19.579], [-1.446, 5.053, 19.575], [1.432, 5.053, 19.575], [-2.89, 3.337, 20.493], [-0.007, 3.342, 20.498], [2.876, 3.337, 20.493], [-1.448, 1.619, 21.395], [1.434, 1.619, 21.395], [-0.007, 5.959, 21.396], [-0.007, 8.572, 22.298], [-1.448, 4.245, 22.277], [1.433, 4.245, 22.277]]}}], "notes_on_the_results": {"notes": ["in cells 1 and 2 the two interfaces together are rich in the semiconductor's anions, as the search could choose among a face's endings and add atoms; a real contact with fewer to draw on could have another barrier", "the chemical potentials given are in the middle of the range that the two crystals allow; the search could add or remove atoms at those, as if from a reservoir, and the interface energy includes what that gained; had the two crystals been their only source, with pure elements left over, the same cells would give about 2.5 J/m², or less if those elements reacted in turn", "the calculated gap is 0.2 to 0.4 eV narrower than the measured one"]}, "run_times": ["structure search with the learned potential PET-MAD, 6 runs (77 to 159 atoms): 503 to 1,178 s each on 16 vCPUs (AMD EPYC, Intel Xeon).", "r²SCAN relaxation in our DFT code, 2 runs (78 to 153 atoms): 194 to 630 s each on 16 vCPUs (AMD EPYC, Intel Xeon).", "r²SCAN single point in our DFT code (153 atoms): 604 s on 60 vCPUs (AMD EPYC).", "r²SCAN single point in our DFT code (78 atoms): 87 s on 16 vCPUs (AMD EPYC)."]}